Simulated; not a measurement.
{"formula": "La3Al4Si4", "space_group": "Immm", "property": "electric field gradients and quadrupole couplings", "method": {"name": "r²SCAN", "program": "dft", "known_error": "In our tests on 74 crystals, 83 quadrupole couplings of various elements lay typically 10% from the measured ones, and within 25% four times in five, though small ones can be far off."}, "notes": ["The gradients are for atoms at rest. Vzz is the tensor's principal value of largest size. A coupling is the size of eQVzz/h, for the isotope's tabulated quadrupole moment Q (Stone, IAEA, INDC(NDS)-0833, 2021). A site's number counts its element's sites in the structure's order."], "caution": "Some of these results are doubtful; see the notes after them.", "structure": {"cell": {"a": 4.203, "b": 4.38, "c": 25.55}, "sites": [["La", "2a", 0, 0, 0], ["La", "4j", 0.5, 0, 0.143], ["Al", "4i", 0, 0, 0.2492], ["Al", "4j", 0.5, 0, 0.4045], ["Si", "4i", 0, 0, 0.453], ["Si", "4j", 0.5, 0, 0.306]], "relaxed_in": "r²SCAN", "starting_structure": "a calculated one from the Alexandria database"}, "values": {"sites": {"La1": {"Vzz_1e21_V_per_m2": -1.41, "asymmetry": 0.65, "isotope": "139La", "quadrupole_coupling_size_MHz": 7.05, "highest_NQR_line_MHz": 1.44}, "La2": {"Vzz_1e21_V_per_m2": -2.92, "asymmetry": 0.67, "isotope": "139La", "quadrupole_coupling_size_MHz": 14.5, "highest_NQR_line_MHz": 2.97}, "Al1": {"Vzz_1e21_V_per_m2": -1.11, "asymmetry": 0.49, "Vzz_axis": "along c", "isotope": "27Al", "quadrupole_coupling_size_MHz": 3.92, "highest_NQR_line_MHz": 1.13}, "Al2": {"Vzz_1e21_V_per_m2": -0.65, "asymmetry": 0.88, "Vzz_axis": "along b", "isotope": "27Al", "quadrupole_coupling_size_MHz": 2.3, "highest_NQR_line_MHz": 0.619}, "Si1": {"Vzz_1e21_V_per_m2": 2.23, "asymmetry": 0.65}, "Si2": {"Vzz_1e21_V_per_m2": -0.79, "asymmetry": 0.8}}}, "ground_state": {"method": "r²SCAN", "program": "dft", "energy_above_hull_meV_per_atom": 68, "magnetic_order": "none"}, "notes_on_the_results": {"notes": ["By Löwdin's projections, Al1's p orbital along the axis of Vzz holds 0.72 electrons, and the two across it 0.63 each on average; Al2's p orbital along the axis of Vzz holds 0.86 electrons, and the two across it 0.70 each on average. These counts move charge from anions to cations, so they compare only between sites with like neighbours, and to about 0.03 electron. In our tests an imbalance of under 0.2 electron followed the gradient poorly.", "At La1, La2, Si1 and Si2, a coarser mesh of k-points may change the gradient by up to a quarter, or by 0.04 × 10²¹ V/m² where it is small.", "Where the asymmetry is near 1, Vzz's sign and axis say little.", "The remaining notes are on the crystal's structure and ground state.", "The crystal's relaxation began in space group C2/m with 11 atoms in the primitive cell, and ended within 0.03 Å of the higher symmetry of space group Immm."]}, "run_times": {"this_property": ["r²SCAN single point with electric field gradients, 2 runs (11 atoms): 7 s (400 k-points) and 13 s (880 k-points) on 16 vCPUs (AMD EPYC).", "r²SCAN single point (11 atoms, 400 k-points): 10 s on 16 vCPUs (AMD EPYC).", "Together these used 8.0 vCPU-minutes."]}}